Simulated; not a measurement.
{"formula": "Mg2Ga2Se3S2", "space_group": "P-3m1", "property": "relaxed structure and formation energy", "method": {"name": "r²SCAN+rVV10", "program": "dft", "known_error": "On layered crystals in our tests, it missed measured formation enthalpies by 0.08 eV per atom and volumes by 1.9% on average. Its competing phases and elements may have used one too. Put on one zero, their energies agreed within 0.13 meV per atom in nine of ten, but about one magnetic run in fifty ended in another state."}, "notes": ["A learned potential took the relaxation's first steps, and DFT finished it. No distortion of lower symmetry was looked for, except any that an order of spins or orbitals brings, so the crystal may be unstable against one.", "The hull is built from a list of measured and predicted phases of these elements, in the same method. Most of those were relaxed by a learned potential and then loosely by DFT, which in a few left the potential's cell as it was.", "A label such as Se1 counts that element's sites, in the structure's order.", "The formation energy is relative to hcp Mg, α-Ga, trigonal Se and orthorhombic S₈.", "Our list of phases has no other structure of this formula, so none was compared.", "The gap in r²SCAN+rVV10 is typically 20 to 30% too narrow, by our tests."], "values": {"formation_energy_eV_per_atom": -1.137, "energy_above_hull_meV_per_atom": 4, "cohesive_energy_eV_per_atom": 3.8, "band_gap_eV": 1.17, "gap_is_direct": true, "least_direct_gap_eV": 1.17, "density_g_per_cm3": 4.1, "volume_Å3_per_atom": 21.99, "magnetic_order": "none", "dimensions_of_bonding": 2, "is_polar": false, "nearest_neighbours_Å": {"Ga–S": 2.19, "Ga–Se": 2.47, "Mg–S": 2.55, "Mg–Se": 2.73}, "neighbours": {"Mg": "3 S at 2.55 Å and 3 Se at 2.73 Å [MgS₃Se₃ octahedron, angles 87 to 97°]", "Ga": "1 S at 2.19 Å and 3 Se at 2.47 Å [GaSSe₃ tetrahedron, angles 102 to 117°]", "Se1": "6 Mg at 2.73 Å", "Se2": "3 Ga at 2.47 Å", "S": "1 Ga at 2.19 Å and 3 Mg at 2.55 Å"}, "shortest_distances_of_other_pairs_Å": {"Mg–Mg": 3.82, "Ga–Ga": 3.82}, "lowest_mixture_of_other_formulas": [{"formula": "Ga2Se3", "space_group": "Cc", "share_of_atoms": 0.556, "formation_energy_eV_per_atom": -0.694, "structure_is_from": "the Materials Project"}, {"formula": "MgS", "space_group": "Fm-3m", "share_of_atoms": 0.444, "formation_energy_eV_per_atom": -1.699, "structure_is_from": "the Materials Project"}], "energy_above_that_mixture_meV_per_atom": 4}, "structure": {"cell": {"a": 3.82, "c": 15.666}, "sites": [["Mg", "2d", "1/3", "2/3", 0.1025], ["Ga", "2d", "1/3", "2/3", 0.6757], ["Se", "1a", 0, 0, 0], ["Se", "2d", "1/3", "2/3", 0.3948], ["S", "2d", "1/3", "2/3", 0.8153]], "relaxed_in": "r²SCAN+rVV10", "before_relaxation": {"source": "a calculated one, made by putting other elements into a structure from the Materials Project or the Crystallography Open Database and relaxing it with the learned potential PET-OMat", "space_group": "P-3m1", "cell": {"a": 3.884, "c": 16.293}, "sites": [["Mg", "2d", "1/3", "2/3", 0.0988], ["Ga", "2d", "1/3", "2/3", 0.6874], ["Se", "1a", 0, 0, 0], ["Se", "2d", "1/3", "2/3", 0.3817], ["S", "2d", "1/3", "2/3", 0.8231]]}}, "notes_on_the_results": {"notes": ["Through its 3 Se and 3 S, Mg shares edges with 9 Mg, and corners with 3 Mg (Mg–Se–Mg 180°) and 3 Ga. Through its 3 Se and 1 S, Ga shares corners with 3 Mg and 6 Ga (Ga–Se–Ga 102°).", "The strongest bonds, judged by their lengths, form layers, and the shortest contact between those is Se–Se at 3.97 Å.", "No moments survive from a start with parallel spins.", "The band gap is direct, at Γ."]}, "run_times": {"relaxation_and_ground_state": ["The learned potential PET-MAD, first guess at the structure, which DFT may not use (9 atoms): 17 s on 4 vCPUs (AMD EPYC).", "r²SCAN+rVV10 single point (9 atoms, 72 k-points, spin-polarised): 12 s on 4 vCPUs (AMD EPYC).", "r²SCAN+rVV10 relaxation (9 atoms, 72 k-points, 7 steps): 16 s on 4 vCPUs (AMD EPYC).", "r²SCAN+rVV10 relaxation (9 atoms, 225 k-points, 3 steps): 8 s on 16 vCPUs (AMD EPYC).", "r²SCAN+rVV10 single point with band energies, 2 runs (9 atoms, 72 k-points): 7 s (bands at 3 k-points) and 11 s (bands at 38 k-points) on 4 vCPUs (AMD EPYC).", "Together these used 6.3 vCPU-minutes."]}}